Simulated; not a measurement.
{"formula": "Na6Sn2S7", "space_group": "C2/c", "property": "refractive index and optical absorption", "method": {"name": "r²SCAN by independent particles, moved to HSE06's gap, without excitons, local fields, phonons or spin–orbit coupling", "program": "dft", "known_error": "In our tests on 54 crystals with direct gaps over 1.2 eV, it missed the refractive index measured below the gap by 3% on average, while Abbe numbers were about a quarter too high, and absorption near the edge was often only half the measured."}, "notes": ["The onsets share the error of HSE06's gap. In our tests on 150 semiconductors to which it gave 1 to 4 eV, HSE06 missed the measured gap by 0.3 eV on average, and was up to about 1 eV too narrow in ionic ones.", "The remaining notes are on the crystal's structure and ground state.", "The gap in r²SCAN is typically 20 to 30% too narrow, by our tests."], "values": {"refractive_index_at_long_wavelengths": 2.04, "electronic_permittivity": 4.15, "refractive_index_at_589_nm": 2.13, "refractive_index_at_589_nm_by_polarisation": {"at 44° from c": 2.09, "along b": 2.15, "at 28° from a": 2.16}, "birefringence_at_long_wavelengths": 0.056, "birefringence_at_589_nm": 0.069, "abbe_number": 14, "onset_of_direct_absorption_at_1_per_μm_eV": 3.3, "onset_above_band_gap_eV": 0.09, "onset_of_direct_absorption_at_10_per_μm_eV": 3.82, "direct_absorption_at_589_nm_per_μm": 0, "efficiency_of_an_ideal_solar_cell_0.5_μm_thick_by_direct_absorption_percent": 2.3}, "structure": {"cell": {"a": 9.38, "b": 10.741, "c": 15.234, "beta": 105.42}, "sites": [["Na", "4a", 0, 0, 0], ["Na", "4e", 0, 0.0689, 0.25], ["Na", "8f", 0.1004, 0.3565, 0.5742], ["Na", "8f", 0.2237, 0.2287, 0.8631], ["Sn", "8f", 0.159, 0.4118, 0.3644], ["S", "4e", 0, 0.5466, 0.25], ["S", "8f", 0.0408, 0.2294, 0.3966], ["S", "8f", 0.1216, 0.1341, 0.679], ["S", "8f", 0.2029, 0.4376, 0.9845]], "relaxed_in": "r²SCAN", "starting_structure": "a measured one from the Crystallography Open Database"}, "ground_state": {"method": "r²SCAN", "program": "dft", "energy_above_hull_meV_per_atom": 17, "magnetic_order": "none"}, "notes_on_the_results": {"notes": ["Every transition is moved up by 0.55 eV, which makes the least direct gap 3.21 eV, as in HSE06. That is also its band gap.", "The transition across r²SCAN's least direct gap, at Γ, is allowed: its Kane energy 2|p|²/m is 1.53 eV, as a mean over polarisations.", "Some polarisation reaches 1 per μm at 3.22 eV, and at 3.39 eV all of them do, a spread of 0.17 eV. The first polarisation lies at 3° from a and the last along b, 90° apart.", "Up to 10 eV, the mean ε₂, smoothed, has peaks of 3.2 at 4.5 eV, 7.4 at 6.2 eV and 5.2 at 8.5 eV."]}, "run_times": {"this_property": ["HSE06 single point with band energies (30 atoms, 18 k-points, bands at 4 k-points): 59 s on 32 vCPUs (AMD EPYC).", "r²SCAN single point with independent-particle optics, 2 runs (30 atoms, 24 k-points): 17 s (1 k-point for the optics, 60 empty bands) and 10 min (135 empty bands) on 16 vCPUs (AMD EPYC).", "Together these used 3.4 vCPU-hours."]}}